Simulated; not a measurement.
{"formula": "SrMoO4", "space_group": "I4_1/a", "property": "the gap and the moments in a hybrid functional", "method": {"name": "a hybrid functional, starting from the crystal as relaxed in r²SCAN", "program": "dft", "settings": {"hybrid": "PBE0"}, "run_in": "PBE0", "as_run": ["The DFT code calculated the crystal as relaxed in r²SCAN, with no atom moved, in PBE0, which has 25% exact exchange at every range, with the rest of exchange and correlation from PBE."], "in_general": "Bands and any moments are made self-consistent in the hybrid from the ground state's magnetic order, with atoms held and without spin–orbit coupling. The less a crystal screens, the more exact exchange it needs. In our tests against 125 nonmagnetic solids' measured gaps, HSE06 was mostly nearer where PBE0 gave under 5 eV, which averaged 0.5 too wide. PBE0 was nearer above. Beyond 6.5 eV both fell short. The DFT code gives the levels and the moments, and our own scripts find the band edges among them."}, "notes": ["The DFT code calculated the crystal as relaxed in r²SCAN, with no atom moved, in PBE0, which has 25% exact exchange at every range, with the rest of exchange and correlation from PBE."], "values": {"band_gap_by_PBE0_in_eV": 6.02}, "structure": {"origin_choice": 2, "cell": {"a": 5.411, "c": 11.987}, "sites": [["Sr", "4a", 0, 0.25, 0.125], ["Mo", "4b", 0, 0.25, 0.625], ["O", "16f", 0.138, 0.0137, 0.7065]], "relaxed_in": "r²SCAN", "starting_structure": "a measured one from the Crystallography Open Database"}, "notes_on_the_results": {"notes": ["Band gap (PBE0): 6.02 eV, direct, at Γ. r²SCAN's own gap is 4.16 eV, and direct."]}, "run_times": {"this_calculation": ["PBE0 single point with band energies (12 atoms, 32 k-points, bands at 3 k-points): 16 s on 16 vCPUs (AMD EPYC)."]}}